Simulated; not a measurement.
{"formula": "C14H12O8S4", "space_group": "P-1", "property": "Bader charges", "method": {"name": "r²SCAN+rVV10, with Bader's analysis of the density", "program": "our DFT code", "known_error": "In our tests on over 100 crystals, our DFT code's and VASP's mean charges of an element differed by 0.01 e in the median, and by about 0.3 e at most, in perchlorates, where our DFT code's match a calculation with all the electrons."}, "notes": ["Sites are numbered by element in the order of the structure's list, and are given only where an element's atoms differ by 0.05 e or more.", "A Bader charge is not an oxidation state: in a salt it's usually smaller, and in an alloy it also counts how the atoms share the space.", "Our own script averages the atoms' charges, and gives any maximum of the density on a bond between two like atoms of a non-metal or metalloid to those atoms."], "caution": "The crystal's structure or ground state is in some doubt; see the notes after the results.", "structure": {"cell": {"a": 6.841, "b": 7.686, "c": 8.342, "alpha": 103.81, "beta": 98.08, "gamma": 99.48}, "sites": [["C", "2i", 0.0677, 0.2902, 0.0415], ["C", "2i", 0.11, 0.2824, 0.3464], ["C", "2i", 0.138, 0.8253, 0.0186], ["C", "2i", 0.1634, 0.7526, 0.5157], ["C", "2i", 0.1789, 0.3253, 0.1975], ["C", "2i", 0.4238, 0.905, 0.2358], ["C", "2i", 0.4215, 0.4543, 0.0245], ["H", "2i", 0.0784, 0.672, 0.3929], ["H", "2i", 0.1629, 0.8974, 0.5295], ["H", "2i", 0.3166, 0.7295, 0.5332], ["H", "2i", 0.4028, 0.0372, 0.3065], ["H", "2i", 0.4924, 0.8336, 0.3194], ["H", "2i", 0.4859, 0.0773, 0.8588], ["O", "2i", 0.0763, 0.693, 0.6459], ["O", "2i", 0.2106, 0.941, 0.956], ["O", "2i", 0.2172, 0.2364, 0.4513], ["O", "2i", 0.2274, 0.7905, 0.1575], ["S", "2i", 0.1885, 0.3562, 0.8894], ["S", "2i", 0.4331, 0.4258, 0.2284]], "relaxed_in": "r²SCAN+rVV10", "starting_structure": "a measured one from the Crystallography Open Database"}, "values": {"mean_charges_e": {"C": 0.52, "H": 0.08, "O": -1.18, "S": 0.31}, "charges_of_unlike_sites_e": {"C1": -0.13, "C2": 1.7, "C3": 1.71, "C4": 0.41, "C5": -0.13, "C6": 0.37, "C7": -0.28, "O1": -1.14, "O2": -1.21, "O3": -1.22, "O4": -1.15}, "mean_basin_volumes_Å3": {"C": 8.1, "H": 6.2, "O": 15.7, "S": 24.2}}, "ground_state": {"method": "r²SCAN+rVV10", "program": "our DFT code", "energy_above_hull_meV_per_atom": 278, "magnetic_order": "none"}, "notes_on_the_results": {"notes": ["The remaining notes are on the crystal's structure and ground state.", "Its volume ends 5% smaller than in the measured structure from which it began. The calculation leaves out thermal and zero-point expansion.", "In our tests on crystals of molecules, so narrow a gap in r²SCAN+rVV10 was typically 25 to 40% narrower than HSE06's, which may itself be too narrow."]}, "run_times": {"this_property": ["Our DFT code, r²SCAN+rVV10 single point with Bader charges (38 atoms, 120 k-points): 31 s on 16 vCPUs (AMD EPYC)."]}}